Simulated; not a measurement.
{"formula": "La6Co2Pd", "space_group": "P-31m", "property": "Bader charges", "method": {"name": "r²SCAN+rVV10, with Bader's analysis of the density", "program": "our DFT code", "known_error": "In our tests on over 100 crystals, our DFT code's and VASP's mean charges of an element differed by 0.01 e in the median, and by about 0.3 e at most, in perchlorates, where our DFT code's match a calculation with all the electrons."}, "notes": ["A Bader charge is not an oxidation state: in a salt it's usually smaller, and in an alloy it also counts how the atoms share the space.", "Our own script averages the atoms' charges, and gives any maximum of the density on a bond between two like atoms of a non-metal or metalloid to those atoms.", "Electrons between the atoms, as in an electride, count as an atom's unless the density has a maximum there.", "The remaining notes are on the crystal's structure and ground state.", "r²SCAN puts the magnetic metals Cr, Fe and Co too low in energy beside many of their compounds, so one that has been made can seem unstable, most of all where that element is among its competing phases."], "values": {"mean_charges_e": {"La": 0.76, "Co": -1.51, "Pd": -1.56}, "mean_basin_volumes_Å3": {"La": 34.6, "Co": 23.9, "Pd": 31.5}}, "structure": {"cell": {"a": 7.038, "c": 6.685}, "sites": [["La", "6k", 0.3535, 0, 0.2289], ["Co", "2c", "1/3", "2/3", 0], ["Pd", "1a", 0, 0, 0]], "relaxed_in": "r²SCAN+rVV10", "starting_structure": "a calculated one from the Alexandria database"}, "ground_state": {"method": "r²SCAN+rVV10", "program": "our DFT code", "energy_above_hull_meV_per_atom": 132, "magnetic_order": "none"}, "run_times": {"this_property": ["Our DFT code, r²SCAN+rVV10 single point with Bader charges (9 atoms, 392 k-points): 16 s on 16 vCPUs (AMD EPYC)."]}}